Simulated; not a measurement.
{"formula": "MgGa2SnN4", "space_group": "I-42m", "property": "barrier to an ion's migration", "of": {"ion": "N", "charge": -3, "mechanism": "vacancy", "path": "the easiest that leads in all three directions"}, "method": {"name": "r²SCAN in a supercell, on paths from nudged elastic bands in the learned potential PET-MAD", "program": "The DFT code, with UPET 0.3.1 and ASE 3.30 for the paths", "known_error": ""}, "notes": ["The barrier is the least energy, above the lowest form of one isolated vacancy, at which the hops that were found join into one network in three directions. The energy to make the vacancy, its binding to other defects, and zero-point motion are left out.", "The supercell has 64 atoms and repeats every 9.3 Å, with the crystal's lattice held. The vacancy is made by removing N³⁻, against a uniform background charge, so no polaron goes with it. A real vacancy may take a lower charge than that.", "The potential's own figures come from structures that the learned potential PET-MAD relaxed and DFT didn't. The potential was trained on r²SCAN, and has no notion of charge.", "The limiting hop is that of DFT's path, and needn't be the one that sets the potential's own barrier.", "The search follows a limited number of forms and hops, and can miss a lower path.", "Fixed settings of the search for hops, unless a run says otherwise: BFGS relaxes the defect's forms to 0.015 eV/Å or for 150 steps, whichever comes first. Each hop is first relaxed halfway along, in up to 5 of the roomiest ways past the atoms in between. Only hops that may bear on a barrier, and a few more, get a band, by one of those ways. Another way gets one only if its middle lies below that band's top, so a lower way can be missed. A band starts with 5 to 9 images between its ends, and has springs of 1 eV/Å² and the improved tangent. FIRE moves it to 0.3 eV/Å or for 25 steps, and then, with its top image climbing and looser limits for the others, to 0.04 eV/Å or for 80 steps. A band that passes a resting place is split there. A top image that hasn't settled is then moved on its own, by BFGS. A hop is given up if its ends relax to other places, if over 0.12 eV/Å is left on its top image, or if an atom jumps over 2.2 Å between images. In a larger cell BFGS relaxes each form and saddle to 0.01 eV/Å or for 110 steps, with a saddle kept from moving along its unstable mode, or along its band if none is found. It counts as lost there if its fastest atom's distance to one of its 4 nearest neighbours changes by over 0.3 Å. Any band still running 120 minutes into the search is stopped, and so is any relaxation at 180 minutes.", "Fixed settings of the denser bands in PET-MAD: up to 12 hops that still have no saddle, and may decide the easiest path or the barrier that was asked for, get such bands from two starts, and keep the lower. Those have 7 to 35 images between their ends, whatever number the run has set, and springs of 5 eV/Å². FIRE moves them whole for up to 250 steps, and only then do their top images climb, by BFGS. They are given up 220 minutes into the search, and in this potential the search's other two limits on time are 180 minutes longer than usual.", "Fixed settings of DFT's correction of a hop: it takes up to 10 quasi-Newton steps, which start from the potential's force constants and move no atom over 0.2 Å. They end once the next is predicted to change the energy by under 0.02 eV, or 0.06 after the last that is allowed, and that change is added. A saddle whose first forces reach 0.15 eV/Å (rms) is also tested by a step off it, if any step is left.", "The values leave out spin–orbit coupling.", "The remaining notes are on the crystal's structure and ground state.", "The gap in r²SCAN is typically 20 to 30% too narrow, by our tests."], "caution": "Some of these results are doubtful; see the notes after them.", "structure": {"cell": {"a": 4.642, "c": 9.333}, "sites": [["Mg", "2a", 0, 0, 0], ["Ga", "4d", 0, 0.5, 0.25], ["Sn", "2b", 0, 0, 0.5], ["N", "8i", 0.2499, 0.2499, 0.1336]], "relaxed_in": "r²SCAN", "starting_structure": "a calculated one from the Alexandria database"}, "values": {"barrier_in_all_three_directions_eV": 2.57, "hops_calculated_in_DFT": [{"between": "two N sites", "length_Å": 3.41, "direction": "along ⟨201⟩", "saddle_above_the_lowest_form_eV": 1.99}, {"between": "two N sites", "length_Å": 3.18, "direction": "along ⟨201⟩", "saddle_above_the_lowest_form_eV": 2.57}], "neighbours_of_the_moving_ion": {"at_the_limiting_saddle": "1 Ga at 1.84 Å and 1 Sn at 2.27 Å", "nearest_other_atom_there": "Ga at 2.40 Å", "nearest_Ga_there_had_they_not_moved": "1.48 Å", "nearest_Ga_when_it_is_on_its_lattice_site": "2 at 1.97 Å"}, "by_the_learned_potential_alone": {"barrier_in_all_three_directions_without_size_correction_eV": 3.78, "energies_along_the_limiting_hop_without_size_correction_eV": [0.0, 0.75, 2.36, 3.38, 2.35, 0.63, 0.01], "limiting_hop_bows_by_Å": 0.3}}, "ground_state": {"method": "r²SCAN", "program": "dft", "energy_above_hull_meV_per_atom": 44, "magnetic_order": "none"}, "notes_on_the_results": {"notes": ["The barrier isn't corrected for the strain between the defect and its periodic copies, which is often worth 0.1 eV. The potential's correction, from a cell of 320 atoms (17.4 Å), wasn't applied, since the potential misses r²SCAN's energy for a form or saddle here by over 0.2 eV. With the larger cell's energies, the potential's own barrier would go from 3.78 to 3.30 eV. No elastic band was run there, and its forms and saddles were only relaxed again, so one of them may have turned into another. By a sum over point charges, the charge's interaction with its copies makes the barrier too high by about 1.5 eV divided by the static permittivity, which wasn't calculated.", "On the potential's vacancy and saddle, r²SCAN found forces of 0.44 eV/Å (rms). Relaxing them in r²SCAN moved atoms by up to 0.58 Å. That took 5 steps for the vacancy and 6 steps for the saddle.", "Of 8 candidate hops, the potential has a finished band for 7. With no correction for the cell's size, it has the limiting hop's top at 3.38 eV. The lowest hops that this calculation left to the potential are one of 3.28 Å along ⟨110⟩, with its top at 2.85 eV; one of 3.41 Å along ⟨201⟩, at 3.92 eV; another of 3.28 Å along ⟨110⟩, at 4.83 eV. Those with no finished band include one of 4.67 Å along c, whose roughly relaxed middle lies at 6.14 eV.", "The easiest path, which crosses the crystal along ⟨110⟩, or along a like direction in a separate row, takes 1.23 eV, by a calculation that rests partly on structures which only the potential relaxed.", "The potential's own barrier is rough, as any over 3 eV is, since a potential learns few cells that are so squeezed.", "In the supercell the potential has 2.85 eV for the saddle that limits its own easiest path, and on the same structures, with no atom moved, a second potential, PET-OMat, has 2.54 eV."]}, "run_times": {"this_property": ["The learned potential PET-MAD, relaxations and nudged elastic bands for a vacancy's hops, then single points of the smaller cell in PET-OMat (63 atoms, at least 7 paths, minima and saddles relaxed again with 319 atoms): 29 min on 16 vCPUs (AMD EPYC).", "The learned potential PET-MAD, finite-difference Hessian to precondition DFT's steps, 3 runs (63 atoms): 35 to 40 s each on 4 vCPUs (Intel Xeon), summing to 1.9 min.", "r²SCAN single point, 22 runs (63 atoms, 1 k-point, charged cell): 14 to 22 s each on 4 vCPUs (AMD EPYC), summing to 6.5 min.", "Together these used 8.2 vCPU-hours."]}}